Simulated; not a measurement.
{"formula": "YRu2", "space_group": "Fd-3m", "property": "electric field gradients and quadrupole couplings", "method": {"name": "r²SCAN", "program": "dft", "known_error": "In our tests on 74 crystals, none a known magnet or with a U, 83 quadrupole couplings lay typically 10% from the measured ones, but small ones can be far off, and in four salts with nearly degenerate d orbitals Fe's Mössbauer splittings were mostly 1.6 to 3 times too large."}, "notes": ["The gradients are for atoms at rest. Vzz is the tensor's principal value of largest size. A coupling is the size of eQVzz/h, for the isotope's tabulated quadrupole moment Q (Stone, IAEA, INDC(NDS)-0833, 2021).", "The gradients are those of the magnetic state, whose order, uneven filling of the orbitals or slight distortion can give a site a gradient or an asymmetry that the structure's symmetry forbids. Where it makes a site's atoms differ, the largest is given. An NQR line leaves out the hyperfine field of that order, which would split it."], "caution": "The crystal's structure or ground state is in some doubt; see the notes after the results.", "structure": {"origin_choice": 2, "cell": {"a": 7.511}, "sites": [["Y", "8a", 0.125, 0.125, 0.125], ["Ru", "16d", 0.5, 0.5, 0.5]], "relaxed_in": "r²SCAN", "starting_structure": "a calculated one from the Open Quantum Materials Database"}, "values": {"sites": {"Y": {"Vzz_1e21_V_per_m2": 0.0}, "Ru": {"Vzz_1e21_V_per_m2": -1.99, "asymmetry": 0.0, "Vzz_axis": "along ⟨111⟩", "isotope": "101Ru", "quadrupole_coupling_size_MHz": 22.1, "highest_NQR_line_MHz": 6.64}}}, "ground_state": {"method": "r²SCAN", "program": "dft", "energy_above_hull_meV_per_atom": 27, "magnetic_order": "ferromagnetic", "kind_of_order_is_decided_in_this_method": false}, "notes_on_the_results": {"notes": ["Among the atoms of Ru, Vzz lies along 4 different directions.", "By Löwdin's projections, Ru's d orbitals hold 7.31 electrons, and dxy + dx²−y² − (dxz + dyz)/2 − dz² is +0.26, with z along the axis of Vzz. These counts move charge from anions to cations, so they compare only between sites with like neighbours, and to about 0.03 electron. A positive imbalance makes Vzz more positive, but uneven p orbitals, which aren't counted, often outweigh it.", "The remaining notes are on the crystal's structure and ground state.", "The crystal lies 27 meV per atom above another structure of this formula, one from the Materials Project in space group P6_3/mmc.", "The magnetic order is undecided, since the lowest states are too close to rank with confidence. DFT often gives a metal weak moments that the real one lacks, so this one's may not be real."]}, "run_times": {"this_property": ["r²SCAN single point with electric field gradients (6 atoms, 16×16×16 k-mesh, spin-polarised): 18 s on 16 vCPUs (AMD EPYC).", "r²SCAN single point with electric field gradients (6 atoms, 12×12×12 k-mesh, spin-polarised): 28 s on 4 vCPUs (AMD EPYC).", "r²SCAN single point (6 atoms, 1,024 k-points, spin-polarised): 21 s on 4 vCPUs (Intel Xeon).", "Together these used 8.1 vCPU-minutes."]}}